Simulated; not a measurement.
{"series": "Ions by the loss of H from MH(OiPr), in the gas", "what_changes": "the central atom, M", "about": "These values are gathered from the members' own records, and the series may have further members that aren't given here. A pair of members is compared in the methods that have both. The methods disagree on it if two put it in opposite orders, each by more than any stated margin, and it's otherwise too close to tell if one is within that margin. Signs are counted likewise. A percentage is null where the mean size is within the margin. Agreement between methods doesn't show that they're right.", "quantities": [{"quantity": "the threshold at 0 K of dissociative attachment, with the electron on what is lost, in eV", "methods_and_checks": ["A threshold is the least energy that an electron has to bring for the parts at rest, with no barrier or resonance calculated, and a negative one means that the step gives out energy. Single points in PySCF, in a triple-zeta basis with diffuse functions (quadruple zeta for CCSD(T)), on ωB97X-D3(BJ) structures, with a shared spin–orbit shift and, unless the value is vertical, zero-point energy. A member may never have been made. Each ion has the lowest form that any start reached. Other isomers weren't searched for, and may lie lower. Thresholds of attachment aren't checked against measurements."], "members": [{"member": "e⁻ + MgH(OiPr) → Mg(OiPr) + H⁻", "ωB97M-V": 2.31, "PBE0-D3(BJ)": 2.18, "r²SCAN-D4": 2.14, "B2GP-PLYP-D3(BJ)": 2.33, "CCSD(T)": 2.24}, {"member": "e⁻ + ZnH(OiPr) → Zn(OiPr) + H⁻", "ωB97M-V": 2.71, "PBE0-D3(BJ)": 2.7, "r²SCAN-D4": 2.67, "B2GP-PLYP-D3(BJ)": 2.83, "CCSD(T)": 2.73}, {"member": "e⁻ + BH(OiPr) → B(OiPr) + H⁻", "ωB97M-V": 1.46, "PBE0-D3(BJ)": 1.92, "r²SCAN-D4": 1.94, "B2GP-PLYP-D3(BJ)": 1.87, "CCSD(T)": 1.57}, {"member": "e⁻ + AlH(OiPr) → Al(OiPr) + H⁻", "ωB97M-V": 0.52, "PBE0-D3(BJ)": 0.89, "r²SCAN-D4": 0.98, "B2GP-PLYP-D3(BJ)": 0.9, "CCSD(T)": 0.7}, {"member": "e⁻ + GaH(OiPr) → Ga(OiPr) + H⁻", "ωB97M-V": 0.22, "PBE0-D3(BJ)": 0.46, "r²SCAN-D4": 0.52, "B2GP-PLYP-D3(BJ)": 0.46, "CCSD(T)": 0.28}, {"member": "e⁻ + InH(OiPr) → In(OiPr) + H⁻", "ωB97M-V": 0.14, "PBE0-D3(BJ)": 0.3, "r²SCAN-D4": 0.35, "B2GP-PLYP-D3(BJ)": 0.22, "CCSD(T)": 0.1}, {"member": "e⁻ + SH(OiPr) → S(OiPr) + H⁻", "ωB97M-V": 2.45, "PBE0-D3(BJ)": 2.52, "r²SCAN-D4": 2.42, "B2GP-PLYP-D3(BJ)": 2.59, "CCSD(T)": 2.51}, {"member": "e⁻ + SeH(OiPr) → Se(OiPr) + H⁻", "ωB97M-V": 2.13, "PBE0-D3(BJ)": 2.26, "r²SCAN-D4": 2.17, "B2GP-PLYP-D3(BJ)": 2.31, "CCSD(T)": 2.22}], "agreement": {"margin": 0.05, "all methods": {"on_each_member's_sign": {"agree": 8, "disagree": 0}, "on_each_pair's_order": {"agree": 27, "disagree": 1}}, "PBE0-D3(BJ) against ωB97M-V": {"on_each_member's_sign": {"agree": 8, "disagree": 0}, "on_each_pair's_order": {"agree": 27, "disagree": 1}, "mean_difference": 0.161, "mean_absolute_difference_as_percent_of_the_mean_size": 13.1, "mean_absolute_difference_in_changes_between_members_as_percent_of_their_mean_size": 18.7}, "r²SCAN-D4 against ωB97M-V": {"on_each_member's_sign": {"agree": 8, "disagree": 0}, "on_each_pair's_order": {"agree": 27, "disagree": 0, "too_close_to_tell": 1}, "mean_difference": 0.156, "mean_absolute_difference_as_percent_of_the_mean_size": 14.5, "mean_absolute_difference_in_changes_between_members_as_percent_of_their_mean_size": 23.3}, "B2GP-PLYP-D3(BJ) against ωB97M-V": {"on_each_member's_sign": {"agree": 8, "disagree": 0}, "on_each_pair's_order": {"agree": 27, "disagree": 0, "too_close_to_tell": 1}, "mean_difference": 0.196, "mean_absolute_difference_as_percent_of_the_mean_size": 13.1, "mean_absolute_difference_in_changes_between_members_as_percent_of_their_mean_size": 13.2}, "CCSD(T) against ωB97M-V": {"on_each_member's_sign": {"agree": 8, "disagree": 0}, "on_each_pair's_order": {"agree": 27, "disagree": 0, "too_close_to_tell": 1}, "mean_difference": 0.0513, "mean_absolute_difference_as_percent_of_the_mean_size": 5.3, "mean_absolute_difference_in_changes_between_members_as_percent_of_their_mean_size": 7.7}}}, {"quantity": "the threshold at 0 K of dissociative ionisation, in eV", "methods_and_checks": ["A threshold is the least energy that an electron has to bring for the parts at rest, with no barrier or resonance calculated, and a negative one means that the step gives out energy. Single points in PySCF, in a triple-zeta basis with diffuse functions (quadruple zeta for CCSD(T)), on ωB97X-D3(BJ) structures, with a shared spin–orbit shift and, unless the value is vertical, zero-point energy. A member may never have been made. Each ion has the lowest form that any start reached. Other isomers weren't searched for, and may lie lower. The check that follows covers only the members that are marked as within it. On 16 measured thresholds of dissociative ionisation (of halomethanes, three hydrides and three carbonyls), ωB97M-V is off by a mean of 0.25 eV (2.1%), which passes the limit of 3% that was set beforehand, as do its trends."], "members": [{"member": "e⁻ + MgH(OiPr) → Mg(OiPr)⁺ (rearranged) + H + 2 e⁻", "note": "Mg(OiPr)⁺ has 1 new Mg–C contact at a bonding distance (2.31 Å). So this value isn't comparable with an intact ion's.", "ωB97M-V": 10.09, "PBE0-D3(BJ)": 9.94, "r²SCAN-D4": 9.95, "B2GP-PLYP-D3(BJ)": 10.02, "CCSD(T)": 10.08}, {"member": "e⁻ + ZnH(OiPr) → Zn(OiPr)⁺ + H + 2 e⁻", "note": "In ωB97M-V the form found of Zn(OiPr)⁺ lies 1.31 eV above Zn and OiPr⁺ (rearranged), so it's at best metastable, and a loose complex of those would be lower.", "ωB97M-V": 11.53, "PBE0-D3(BJ)": 11.33, "r²SCAN-D4": 11.45, "B2GP-PLYP-D3(BJ)": 11.4, "CCSD(T)": 11.47}, {"member": "e⁻ + BH(OiPr) → B(OiPr)⁺ + H + 2 e⁻", "ωB97M-V": 10.87, "PBE0-D3(BJ)": 10.9, "r²SCAN-D4": 10.86, "B2GP-PLYP-D3(BJ)": 10.79, "CCSD(T)": 10.93}, {"member": "e⁻ + AlH(OiPr) → Al(OiPr)⁺ + H + 2 e⁻", "ωB97M-V": 9.95, "PBE0-D3(BJ)": 9.95, "r²SCAN-D4": 9.97, "B2GP-PLYP-D3(BJ)": 9.86, "CCSD(T)": 10.01}, {"member": "e⁻ + GaH(OiPr) → Ga(OiPr)⁺ + H + 2 e⁻", "ωB97M-V": 9.83, "PBE0-D3(BJ)": 9.69, "r²SCAN-D4": 9.81, "B2GP-PLYP-D3(BJ)": 9.84, "CCSD(T)": 9.98}, {"member": "e⁻ + InH(OiPr) → In(OiPr)⁺ + H + 2 e⁻", "ωB97M-V": 9.09, "PBE0-D3(BJ)": 8.94, "r²SCAN-D4": 9.14, "B2GP-PLYP-D3(BJ)": 9.0, "CCSD(T)": 9.15}, {"member": "e⁻ + SH(OiPr) → S(OiPr)⁺ + H + 2 e⁻", "ωB97M-V": 11.65, "PBE0-D3(BJ)": 11.47, "r²SCAN-D4": 11.35, "B2GP-PLYP-D3(BJ)": 11.43, "CCSD(T)": 11.71}, {"member": "e⁻ + SeH(OiPr) → Se(OiPr)⁺ + H + 2 e⁻", "ωB97M-V": 11.29, "PBE0-D3(BJ)": 11.17, "r²SCAN-D4": 11.11, "B2GP-PLYP-D3(BJ)": 11.12, "CCSD(T)": 11.36}], "agreement": {"margin": 0.05, "all methods": {"on_each_member's_sign": {"agree": 8, "disagree": 0}, "on_each_pair's_order": {"agree": 25, "disagree": 1, "too_close_to_tell": 2}}, "PBE0-D3(BJ) against ωB97M-V": {"on_each_member's_sign": {"agree": 8, "disagree": 0}, "on_each_pair's_order": {"agree": 27, "disagree": 0, "too_close_to_tell": 1}, "mean_difference": -0.114, "mean_absolute_difference_as_percent_of_the_mean_size": 1.2, "mean_absolute_difference_in_changes_between_members_as_percent_of_their_mean_size": 8.4}, "r²SCAN-D4 against ωB97M-V": {"on_each_member's_sign": {"agree": 8, "disagree": 0}, "on_each_pair's_order": {"agree": 26, "disagree": 1, "too_close_to_tell": 1}, "mean_difference": -0.0825, "mean_absolute_difference_as_percent_of_the_mean_size": 0.9, "mean_absolute_difference_in_changes_between_members_as_percent_of_their_mean_size": 12.5}, "B2GP-PLYP-D3(BJ) against ωB97M-V": {"on_each_member's_sign": {"agree": 8, "disagree": 0}, "on_each_pair's_order": {"agree": 26, "disagree": 0, "too_close_to_tell": 2}, "mean_difference": -0.105, "mean_absolute_difference_as_percent_of_the_mean_size": 1.0, "mean_absolute_difference_in_changes_between_members_as_percent_of_their_mean_size": 7.2}, "CCSD(T) against ωB97M-V": {"on_each_member's_sign": {"agree": 8, "disagree": 0}, "on_each_pair's_order": {"agree": 27, "disagree": 0, "too_close_to_tell": 1}, "mean_difference": 0.0488, "mean_absolute_difference_as_percent_of_the_mean_size": 0.6, "mean_absolute_difference_in_changes_between_members_as_percent_of_their_mean_size": 6.0}}}, {"quantity": "the threshold at 0 K of dissociative attachment, with the electron on what remains, in eV", "methods_and_checks": ["A threshold is the least energy that an electron has to bring for the parts at rest, with no barrier or resonance calculated, and a negative one means that the step gives out energy. Single points in PySCF, in a triple-zeta basis with diffuse functions (quadruple zeta for CCSD(T)), on ωB97X-D3(BJ) structures, with a shared spin–orbit shift and, unless the value is vertical, zero-point energy. A member may never have been made. Each ion has the lowest form that any start reached. Other isomers weren't searched for, and may lie lower. Thresholds of attachment aren't checked against measurements."], "members": [{"member": "e⁻ + MgH(OiPr) → Mg(OiPr)⁻ + H", "ωB97M-V": 1.78, "PBE0-D3(BJ)": 1.57, "r²SCAN-D4": 1.69, "B2GP-PLYP-D3(BJ)": 1.7, "CCSD(T)": 1.7}, {"member": "e⁻ + ZnH(OiPr) → Zn(OiPr)⁻ + H", "ωB97M-V": 1.74, "PBE0-D3(BJ)": 1.65, "r²SCAN-D4": 1.73, "B2GP-PLYP-D3(BJ)": 1.68, "CCSD(T)": 1.72}, {"member": "e⁻ + InH(OiPr) → In(OiPr)⁻ + H", "ωB97M-V": 0.73, "PBE0-D3(BJ)": 0.61, "r²SCAN-D4": 0.69, "B2GP-PLYP-D3(BJ)": 0.58, "CCSD(T)": 0.62}, {"member": "e⁻ + SH(OiPr) → S(OiPr)⁻ + H", "ωB97M-V": 1.57, "PBE0-D3(BJ)": 1.58, "r²SCAN-D4": 1.58, "B2GP-PLYP-D3(BJ)": 1.54, "CCSD(T)": 1.56}, {"member": "e⁻ + SeH(OiPr) → Se(OiPr)⁻ + H", "ωB97M-V": 1.09, "PBE0-D3(BJ)": 1.1, "r²SCAN-D4": 1.11, "B2GP-PLYP-D3(BJ)": 1.06, "CCSD(T)": 1.09}], "agreement": {"margin": 0.05, "all methods": {"on_each_member's_sign": {"agree": 5, "disagree": 0}, "on_each_pair's_order": {"agree": 8, "disagree": 0, "too_close_to_tell": 2}}, "PBE0-D3(BJ) against ωB97M-V": {"on_each_member's_sign": {"agree": 5, "disagree": 0}, "on_each_pair's_order": {"agree": 8, "disagree": 0, "too_close_to_tell": 2}, "mean_difference": -0.08, "mean_absolute_difference_as_percent_of_the_mean_size": 6.4, "mean_absolute_difference_in_changes_between_members_as_percent_of_their_mean_size": 20.7}, "r²SCAN-D4 against ωB97M-V": {"on_each_member's_sign": {"agree": 5, "disagree": 0}, "on_each_pair's_order": {"agree": 9, "disagree": 0, "too_close_to_tell": 1}, "mean_difference": -0.022, "mean_absolute_difference_as_percent_of_the_mean_size": 2.5, "mean_absolute_difference_in_changes_between_members_as_percent_of_their_mean_size": 9.8}, "B2GP-PLYP-D3(BJ) against ωB97M-V": {"on_each_member's_sign": {"agree": 5, "disagree": 0}, "on_each_pair's_order": {"agree": 9, "disagree": 0, "too_close_to_tell": 1}, "mean_difference": -0.07, "mean_absolute_difference_as_percent_of_the_mean_size": 5.1, "mean_absolute_difference_in_changes_between_members_as_percent_of_their_mean_size": 10.5}, "CCSD(T) against ωB97M-V": {"on_each_member's_sign": {"agree": 5, "disagree": 0}, "on_each_pair's_order": {"agree": 9, "disagree": 0, "too_close_to_tell": 1}, "mean_difference": -0.044, "mean_absolute_difference_as_percent_of_the_mean_size": 3.2, "mean_absolute_difference_in_changes_between_members_as_percent_of_their_mean_size": 10.5}}}]}